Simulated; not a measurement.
{"formula": "Fe2TcCl8", "space_group": "C2/m", "property": "effective masses", "method": {"name": "r²SCAN+U+rVV10 without spin–orbit coupling or phonons, as the bare bands' conductivity masses, averaged over each edge's carriers at 300 K", "program": "The DFT code and BoltzTraP2 26.3.1"}, "notes": ["A carrier's mass is the harmonic mean over directions.", "The distance to the next band is the least at one k-point, among the states within 0.1 eV of the edge.", "The moments are held in their order, which a real crystal may have lost at 300 K. Another order, even of nearly the same energy, can halve or double a heavy mass.", "Values are capped at 50 mₑ. A heavier mass is only rough, and the interpolation's noise can make it far too light.", "These masses can depend strongly on the U, and with the same U two codes differed by a quarter in one of our tests. Real carriers in such a crystal may hop as small polarons, which are left out.", "The remaining notes are on the crystal's structure and ground state.", "r²SCAN+U+rVV10 can choose the wrong magnetic order, or give one to a crystal that really has none."], "caution": "Some of these results are doubtful; see the notes after them.", "values": {"electron_mass_mₑ": 22, "electron_masses_by_direction_mₑ": {"at 2° from c": 14, "along b": 18, "at 2° from the normal to the bc plane": "over 50"}, "electron_density_of_states_mass_mₑ": 10, "effective_density_of_conduction_states_at_300_K_per_cm3": 8.5e+20, "distance_to_the_next_conduction_band_of_its_spin_eV": 0.02, "hole_mass_mₑ": 11, "hole_masses_by_direction_mₑ": {"along c": 6.2, "along b": 9.6, "along a": "over 50"}, "hole_density_of_states_mass_mₑ": 9.6, "effective_density_of_valence_states_at_300_K_per_cm3": 7.4e+20, "distance_to_the_next_valence_band_of_its_spin_eV": 0.2}, "structure": {"cell": {"a": 13.226, "b": 6.961, "c": 5.985, "beta": 90.97}, "sites": [["Fe", "4i", 0.1651, 0, 0.4205], ["Tc", "2a", 0, 0, 0], ["Cl", "4i", 0.1564, 0, 0.8116], ["Cl", "4i", 0.3239, 0, 0.3254], ["Cl", "8j", 0.0644, 0.2413, 0.2423]], "relaxed_in": "r²SCAN+U+rVV10 (U = 2.5 eV on Fe)", "starting_structure": "a calculated one from the Alexandria database"}, "ground_state": {"method": "r²SCAN+U+rVV10", "program": "dft", "energy_above_hull_meV_per_atom": 101, "magnetic_order": "antiferromagnetic"}, "notes_on_the_results": {"notes": ["Electrons: 14.0 mₑ at 2° from c, 17.6 along b and 130 at 2° from the normal to the bc plane, with a harmonic mean of 22.1. Their density-of-states mass, with all bands and valleys, is 10.5 mₑ. At the edge's own wavevector, the next band of its spin lies 0.08 eV higher. Among the states within 0.1 eV of the edge, that vertical distance falls to about 0.02 eV.", "Holes: 6.16 mₑ along c, 9.61 along b and 300 along a, with a harmonic mean of 11.1. Their density-of-states mass, with all bands and valleys, is 9.59 mₑ. At the edge's own wavevector, the next band of its spin lies 0.31 eV lower. Among the states within 0.1 eV of the edge, that vertical distance falls to about 0.20 eV.", "The magnetic cell is twice as large as the crystal's primitive cell. That folds the bands, so the next band can be the same one, brought from another wavevector.", "The remaining notes are on the crystal's structure and ground state.", "The crystal's relaxation moved far from the starting structure.", "The crystal has moments on Tc, which has no U, and in our tests on such compounds the gap in r²SCAN+U+rVV10 was typically a third of HSE06's."], "on_the_method": {"known_error": "We have no test on magnets or on bands as narrow as its electrons' and holes', whose masses depend strongly on the functional and the U, and whose real carriers often hop as small polarons."}}, "run_times": {"this_property": ["r²SCAN+U+rVV10 single point with band energies, 4 runs (22 atoms, 81 k-points, spin-polarised): from 39 s (bands at 32 k-points) to 2.5 min (bands at 320 k-points) on 16 vCPUs, summing to 6.2 min.", "BoltzTraP2, band interpolation and Boltzmann transport (22 atoms, 10 bands, 174 irreducible k-points): 4 s on 4 vCPUs (AMD EPYC).", "Together these used 1.7 vCPU-hours."]}}